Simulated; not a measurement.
{"formula": "Sc8As3Se4", "space_group": "C2/m", "property": "electric field gradients and quadrupole couplings", "method": {"name": "r²SCAN", "program": "dft", "known_error": "In our tests on 74 crystals, 83 quadrupole couplings of various elements lay typically 10% from the measured ones, and within 25% four times in five, though small ones can be far off."}, "notes": ["The gradients are for atoms at rest. Vzz is the tensor's principal value of largest size. A coupling is the size of eQVzz/h, for the isotope's tabulated quadrupole moment Q (Stone, IAEA, INDC(NDS)-0833, 2021). A site's number counts its element's sites in the structure's order."], "caution": "Some of these results are doubtful; see the notes after them.", "values": {"sites": {"Sc1": {"Vzz_1e21_V_per_m2": 1.63, "asymmetry": 0.99, "isotope": "45Sc", "quadrupole_coupling_size_MHz": 8.66, "highest_NQR_line_MHz": 1.66}, "Sc2": {"Vzz_1e21_V_per_m2": -2.4, "asymmetry": 0.26, "isotope": "45Sc", "quadrupole_coupling_size_MHz": 12.7, "highest_NQR_line_MHz": 2.71}, "Sc3": {"Vzz_1e21_V_per_m2": 2.28, "asymmetry": 0.74, "isotope": "45Sc", "quadrupole_coupling_size_MHz": 12.1, "highest_NQR_line_MHz": 2.45}, "Sc4": {"Vzz_1e21_V_per_m2": -1.2, "asymmetry": 0.33, "isotope": "45Sc", "quadrupole_coupling_size_MHz": 6.38, "highest_NQR_line_MHz": 1.35}, "As1": {"Vzz_1e21_V_per_m2": 1.37, "asymmetry": 0.18, "Vzz_axis": "along c", "isotope": "75As", "quadrupole_coupling_size_MHz": 10.3, "highest_NQR_line_MHz": 5.18}, "As2": {"Vzz_1e21_V_per_m2": -1.04, "asymmetry": 0.84, "Vzz_axis": "at 42° to its shortest bond (to Sc)", "isotope": "75As", "quadrupole_coupling_size_MHz": 7.81, "highest_NQR_line_MHz": 4.34}, "Se1": {"Vzz_1e21_V_per_m2": -1.36, "asymmetry": 1.0}, "Se2": {"Vzz_1e21_V_per_m2": 0.53, "asymmetry": 0.81}, "Se3": {"Vzz_1e21_V_per_m2": 1.48, "asymmetry": 0.27}}}, "structure": {"cell": {"a": 10.821, "b": 10.833, "c": 7.646, "beta": 134.86}, "sites": [["Sc", "4g", 0, 0.2448, 0], ["Sc", "4h", 0, 0.2491, 0.5], ["Sc", "4i", 0.2441, 0, 0.4939], ["Sc", "4i", 0.2461, 0, 0.0001], ["As", "2a", 0, 0, 0], ["As", "4f", 0.25, 0.25, 0.5], ["Se", "2b", 0, 0.5, 0], ["Se", "2d", 0, 0.5, 0.5], ["Se", "4e", 0.25, 0.25, 0]], "relaxed_in": "r²SCAN", "starting_structure": "a calculated one from the Alexandria database"}, "ground_state": {"method": "r²SCAN", "program": "dft", "energy_above_hull_meV_per_atom": 48, "magnetic_order": "none"}, "notes_on_the_results": {"notes": ["At As2, a coarser mesh of k-points changes the gradient by 6%.", "By Löwdin's projections, As1's p orbital along the axis of Vzz holds 1.39 electrons, and the two across it 1.39 each on average; As2's p orbital along the axis of Vzz holds 1.41 electrons, and the two across it 1.40 each on average. These counts move charge from anions to cations, so they compare only between sites with like neighbours, and to about 0.03 electron. In our tests an imbalance of under 0.2 electron followed the gradient poorly.", "At Sc1, Sc2, Sc3, Sc4, Se1, Se2 and Se3, a coarser mesh of k-points may change the gradient by up to a quarter, or by 0.04 × 10²¹ V/m² where it is small.", "Where the asymmetry is near 1, Vzz's sign and axis say little."]}, "run_times": {"this_property": ["r²SCAN single point with electric field gradients, 2 runs (15 atoms): 22 s (300 k-points) and 26 s (576 k-points) on 16 vCPUs (AMD EPYC).", "r²SCAN single point (15 atoms, 300 k-points): 20 s on 16 vCPUs (AMD EPYC).", "Together these used 18 vCPU-minutes."]}}